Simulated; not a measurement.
{"formula": "SiC", "space_group": "P3m1", "property": "point defect", "of": {"defect": "C on Si's site", "site": ["Si", "1b", "1/3", "2/3", 0.6005]}, "method": {"name": "r²SCAN supercell at one k-point, searched from several starting structures in PBEsol, corrected for its size, and set against HSE06's band edges", "program": "VASP 6.6.1, with our DFT code for the band edges and the permittivity, and pydefect 0.10.1 for the correction", "known_error": "This sort of defect wasn't checked systematically, but donors' levels deeper than 0.1 eV were 0.4 eV from measured ones on average, and anion vacancies' 0.6 eV; formation energies were 0.5 eV off for Schottky and Frenkel pairs, nearly all in halides, and a like calculation of neutral oxygen vacancies was 0.8 eV off."}, "notes": ["The remaining notes are on the crystal's structure and ground state.", "The gap in r²SCAN is typically 20 to 30% too narrow, by our tests."], "caution": "Some of these results are doubtful; see the notes after them.", "structure": {"cell": {"a": 3.078, "c": 12.593}, "sites": [["Si", "1a", 0, 0, 0], ["Si", "1a", 0, 0, 0.4005], ["Si", "1b", "1/3", "2/3", 0.2001], ["Si", "1b", "1/3", "2/3", 0.6005], ["Si", "1c", "2/3", "1/3", 0.8003], ["C", "1a", 0, 0, 0.15], ["C", "1a", 0, 0, 0.5509], ["C", "1b", "1/3", "2/3", 0.3505], ["C", "1b", "1/3", "2/3", 0.7505], ["C", "1c", "2/3", "1/3", 0.9503]], "relaxed_in": "r²SCAN", "starting_structure": "a calculated one from the Materials Project"}, "values": {"host_band_gap_eV": 2.63, "stable_charges": [0], "transition_levels": [], "formation_energy_with_fermi_level_at_valence_band_top_eV": {"+1": 3.55, "0": 3.28}, "formation_energy_with_fermi_level_in_mid_gap_eV": 3.28, "growth_for_these_energies": {"favours_the_defect": "most", "chemical_potentials_from_elements_at_0_K_eV": {"C": 0.0, "Si": -0.6}, "in_equilibrium_with": ["elemental C"]}, "opposite_growth": {"chemical_potentials_from_elements_at_0_K_eV": {"C": -0.6, "Si": 0.0}, "in_equilibrium_with": ["elemental Si"], "adds_to_formation_energy_eV": 1.2}}, "ground_state": {"method": "r²SCAN", "program": "our DFT code", "energy_above_hull_meV_per_atom": 0, "magnetic_order": "none"}, "notes_on_the_results": {"notes": ["Charges from +2 to −2 were calculated, in a supercell of 120 atoms whose images lie 10.7 Å apart. There, at one mean-value k-point, away from Γ, VASP relaxed 17 defect structures with PBEsol, and then, with r²SCAN, the best at each charge that the defect held. A relaxation stops, often at its first step in the second functional, once it is predicted to gain under 4 meV more in the first or 8 meV in the second, and that gain is counted. One that runs out of steps may have up to 50 meV left. The size correction (after Kumagai and Oba) uses a static permittivity of 9.8 to 10.2 by axis. Of three sites it is on the one that is lowest at a charge of 0, by 0.03 and 0.06 eV in PBEsol. Its other charges were started only there, and on another site its levels may differ. Of the five sites that Si has, only three were calculated.", "Aligned by the mean electrostatic potential, HSE06's valence-band top lies 0.49 eV below r²SCAN's, and its conduction-band bottom 0.02 eV above r²SCAN's, whose gap is 2.12 eV with the supercell's settings. Unless it is said below, a deep level stays put while those edges move, so its depth changes by that edge's shift.", "The defect is neutral at every Fermi level, with no level in the gap. No positive state was found to be stable in the gap (though the crossing (+1/0) lies only 0.26 eV inside the valence band).", "At a charge of 0, it has 4 C at 1.67 Å, where Si had 4 C at 1.89 Å.", "At a charge of +1, where it isn't stable, the last carriers may be the band's own, which only so small a cell holds near the defect. An electron that might trap itself beside it wasn't sought. Only the nearest neighbours are listed, so longer bonds may be left out. HSE06 often makes so wide a gap too narrow, by a few tenths of an eV or, in the widest, by over 2 eV, so levels may lie further from one edge or both than is given, and one just inside the true gap may be missed. The edges' error also passes into the formation energies of charged states, and of those with a shallow or localised carrier.", "Another form of this crystal is 1 meV per atom lower, so this one may be unstable to a distortion that this supercell can't hold.", "The remaining notes are on the crystal's structure and ground state.", "Another structure of this formula is level with the crystal within the error of its estimate. The estimate rests on a stored DFT result in VASP's r²SCAN, shifted by a fit to the scale of our DFT code's r²SCAN. Only the shift depends on a structure that a learned potential relaxed."]}, "run_times": {"this_property": ["Our DFT code, r²SCAN single point (10 atoms, 144 k-points): 7 s on 4 vCPUs (AMD EPYC).", "Our DFT code, HSE06 single point with band energies (10 atoms, 144 k-points, bands at 1 k-point): 27 s on 16 vCPUs (AMD EPYC).", "Our DFT code, r²SCAN single point with band energies (10 atoms, 225 k-points, bands at 4 k-points): 5 s on 4 vCPUs (AMD EPYC).", "Our DFT code, r²SCAN DFPT Γ-point phonons, permittivity and Born charges with their ground state (10 atoms, 144 k-points, further k-points of its own for the field's response): 15 s on 16 vCPUs (AMD EPYC).", "pydefect, finite-size charge corrections, 15 runs: 2 to 3 s each on 4 vCPUs (AMD EPYC), summing to 41 s.", "Its runs, timed or not, include those on the perfect crystal, and any on an element, but not those behind its hull of competing phases."]}}